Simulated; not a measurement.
{"formula": "MgCu2In2", "space_group": "Pmmn", "property": "relaxed structure and formation energy", "method": {"name": "r²SCAN", "program": "dft", "known_error": "On alloys and other crystals with few anions or none in our tests, it missed measured formation enthalpies by 0.05 eV per atom and volumes by 1.5% on average. Its competing phases and elements may have used any of our builds. Put on one zero, their energies agreed within 0.13 meV per atom in nine of ten, but about one magnetic run in fifty ended in another state."}, "notes": ["A learned potential took the relaxation's first steps, and DFT finished it. No distortion of lower symmetry was looked for, except any that an order of spins or orbitals brings, so the crystal may be unstable against one.", "The hull is built from a list of measured and predicted phases of these elements, in the same method. Most of those were relaxed by a learned potential and then loosely by DFT, which in a few left the potential's cell as it was.", "In our tests the cohesive energies of 22 transition metals missed by 0.4 eV per atom on average, and a compound carries its elements' errors in proportion.", "The states at the Fermi level are averaged over about 0.1 eV.", "A label such as Cu1 counts that element's sites, in the structure's order.", "The formation energy is relative to hcp Mg, fcc Cu and tetragonal In."], "values": {"formation_energy_eV_per_atom": -0.11, "energy_above_hull_meV_per_atom": 10, "cohesive_energy_eV_per_atom": 2.97, "band_gap_eV": 0.0, "states_at_fermi_level_per_eV_per_atom": 0.28, "unenhanced_sommerfeld_coefficient_mJ_per_K2_per_mol_of_atoms": 0.65, "density_g_per_cm3": 6.89, "volume_Å3_per_atom": 18.36, "magnetic_order": "none", "dimensions_of_bonding": 3, "is_polar": false, "nearest_neighbours_Å": {"Cu–In": 2.67, "Mg–Cu": 2.67}, "neighbours": {"Mg": "6 Cu (2 at 2.67, 2 at 2.69 and 2 at 2.78 Å) and 6 In (1 at 3.05, 4 at 3.14 and 1 at 3.17 Å)", "Cu1": "4 In (2 at 2.67 and 2 at 2.77 Å), 4 Mg (2 at 2.69 and 2 at 2.78 Å) and 5 Cu (1 at 2.99 and 4 at 3.15 Å)", "Cu2": "2 Mg at 2.67 Å, 6 In (2 at 2.68, 2 at 2.72 and 2 at 2.73 Å) and 1 Cu at 2.99 Å", "In1": "4 Cu (2 at 2.72 and 2 at 2.73 Å), 1 Mg at 3.05 Å and 5 In (1 at 3.07 and 4 at 3.14 Å)", "In2": "6 Cu (2 at 2.67, 2 at 2.68 and 2 at 2.77 Å), 1 In at 3.07 Å and 5 Mg (4 at 3.14 and 1 at 3.17 Å)"}, "lowest_mixture_of_other_formulas": [{"formula": "MgCu4In", "space_group": "F-43m", "share_of_atoms": 0.45, "formation_energy_eV_per_atom": -0.121, "structure_is_from": "the Materials Project"}, {"formula": "CuIn2", "space_group": "Fm-3m", "share_of_atoms": 0.3, "formation_energy_eV_per_atom": -0.078, "structure_is_by_analogy": true}, {"formula": "MgIn", "space_group": "P4/mmm", "share_of_atoms": 0.25, "formation_energy_eV_per_atom": -0.136, "structure_is_from": "the Materials Project"}], "energy_above_that_mixture_meV_per_atom": 2}, "structure": {"origin_choice": 2, "cell": {"a": 4.436, "b": 4.454, "c": 9.293}, "sites": [["Mg", "2a", 0.25, 0.25, 0.1717], ["Cu", "2b", 0.25, 0.75, 0.0085], ["Cu", "2b", 0.25, 0.75, 0.3306], ["In", "2a", 0.25, 0.25, 0.5002], ["In", "2a", 0.25, 0.25, 0.8307]], "relaxed_in": "r²SCAN", "before_relaxation": {"source": "a calculated one from the Alexandria database", "space_group": "Pmmn", "origin_choice": 2, "cell": {"a": 4.455, "b": 4.517, "c": 9.462}, "sites": [["Mg", "2a", 0.25, 0.25, 0.1721], ["Cu", "2b", 0.25, 0.75, 0.0072], ["Cu", "2b", 0.25, 0.75, 0.3308], ["In", "2a", 0.25, 0.25, 0.4966], ["In", "2a", 0.25, 0.25, 0.8294]]}}, "notes_on_the_results": {"notes": ["The crystal lies 10 meV per atom above another structure of this formula, one built by analogy with a form of MgPd₂In₂, in space group P-3m1. That structure has a formation energy of −0.120 eV per atom and 18.2 Å³ per atom, and is listed with 5 atoms in its primitive cell. On its own mesh of k-points, that structure's gap is zero in r²SCAN.", "The relaxed crystal is itself among the listed phases, one from Alexandria.", "No lower state came from starting with parallel spins."]}, "run_times": {"relaxation_and_ground_state": ["The learned potential PET-MAD, first guess at the structure, which DFT may not use (10 atoms): 13 s on 4 vCPUs (Intel Xeon).", "r²SCAN single point, 5 runs (10 atoms): from 12 s (180 k-points, light settings) to 30 s (486 k-points) on 4 vCPUs (AMD EPYC), summing to 92 s.", "r²SCAN relaxation, 2 runs (10 atoms): 9 s (196 k-points, 4 steps) and 18 s (486 k-points, 5 steps) on 16 vCPUs (AMD EPYC).", "r²SCAN single point with band energies (10 atoms, 252 k-points, bands at 228 k-points): 12 s on 16 vCPUs (AMD EPYC).", "Together these used 17 vCPU-minutes."]}}